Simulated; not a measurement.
{"property": "capture of carriers at a defect's level", "host": "SiGe, ordered as zinc blende (the real alloy is random)", "formula": "SiGe", "space_group": "F-43m", "defect": "Re on a site of Si", "symbol": "Re_Si", "level": "(+1/0)", "series": ["Capture at the levels of Re_Si in SiGe, ordered as zinc blende (the real alloy is random)", "Capture at the (+1/0) level of Re_Si in SiGe, ordered as zinc blende (the real alloy is random), alone and with a neighbouring defect", "Capture at the (+1/0) level of defects on a site of Si in SiGe, ordered as zinc blende (the real alloy is random)", "Capture at the (+1/0) level of Re on a group-IV site, in several hosts"], "method": "Every value is calculated by DFT, and not measured, in our plane-wave PAW DFT code. Each is under its method's name: the screened hybrid HSE06; DD-r²SCAN, which is r²SCAN with a share of 1/ε∞ = 0.081 of unscreened exact exchange; the middle-range hybrid HISS; or plain r²SCAN, whose gap is too narrow. The cell has 216 sites, on r²SCAN's lattice, with a shifted 2×2×2 k-mesh and smooth cutoffs centred on 360 eV (HSE06 and HISS) and 420 eV (DD-r²SCAN and r²SCAN). The defect's runs and the band edges take large frozen cores for Ge. Each charge's start came from a search of many sites, shapes and spins in r²SCAN and HSE06. HSE06 relaxed those starts. To find two states that a downhill path joins, one charge's structure is then given the other charge and relaxed. Each method relaxed both states at those spins, and followed each along the line through the minima, with closed shells kept unpolarised. Lower electronic states were searched for at both minima's structures, and not at the other points. The points take a looser SCF tolerance than the default, which moved a test's energy by under 0.2 meV. Where the carrier leaves its orbital on the defect, the difference of the two curves is extended as a straight line. Levels have Kumagai and Oba's correction (Phys. Rev. B 89, 195205), and count from that method's own band edges. Cross-sections follow Alkauskas, Yan and Van de Walle (Phys. Rev. B 90, 075202), on each method's anharmonic curves. All take HSE06's electron–phonon coupling with the bands within 26 meV of the edge, uncorrected for the cell's charge, and a point charge's Sommerfeld factor at HSE06's harmonic mean mass. That analysis is by our own code. There is no spin–orbit coupling, dispersion term, vibrational entropy or narrowing of the gap by vibrations.", "lab_check": {"result": "This kind missed most of the marks that were set before it was compared with measurements. Only its levels passed. The figures are HSE06's, mostly for Si, Ge and GaN, and no gate oxide or silicon nitride was checked.", "levels": "Passed in HSE06 and DD-r²SCAN, and missed in the other two. 55 of 57 were found, and missed by 0.13 eV on average (10% of the gap), and by up to 0.67. DD-r²SCAN's missed by 0.13, HISS's by 0.18 and r²SCAN's by 0.28. Differences within a host missed by 0.14 eV, which is 90% of their mean size, though those over 0.2 eV had the right sign in 93% of pairs. The only three in oxides (Ga₂O₃ and ZnO) were all about 0.4 eV too shallow (34 to 71% of their depth). HSE06's gaps of GaN and AlN are 8% too narrow, and the other hybrids' 5 to 16% too wide. Oxides' gaps may be further off.", "relaxation_energies": "Missed. 20 were too large by 0.17 eV on average (53% of the measured mean), as an offset and not a factor, and the other hybrids' were larger still. In GaN about 0.07 eV of that comes from how the measured ones are defined. Changes within a host were good to 28%, and those over 0.1 eV had the right sign in 96% of pairs. Ten phonon energies were 37% too low, largely as they leave out the ions beyond the cell.", "light": "Missed. All 16 energies were too low, by 0.45 eV on average (17%; DD-r²SCAN's missed by 12% and HISS's by 11%) and by up to 1.3 in ZnO, though changes over 0.2 eV within a host all had the right sign. Ten widths in GaN were within 11% on average, but their order was unreliable.", "cross_sections": "Missed badly. 30 of 44 got a value. The 16 that release under three times their relaxation energy were off by a median factor of 10, and by up to 10⁵. The other 14 were off by a median factor of about 6,000, and by up to 10¹⁰ or more, nearly all too low, as were all 7 at attractive centres.", "barriers": "Missed. The cross-sections' own had a value for only 11, which missed by 0.02 eV on average, or as much as their size. Of the 16 classical barriers on the curves, 8 were under 0.1 eV, and the rest were 0.12 to 2.3 eV. So a high barrier or a small cross-section here doesn't show that the real capture is slow."}, "known_error": "A random sample, of 69 levels of 25 defects, was repeated in HSE06 in a cell about twice as large, at one k-point. In gaps over 2 eV the levels moved by 0.3% of the gap on average, the relaxation energies by 1.5% of their mean and the barriers by 5% of theirs. In narrower gaps those were 1.3%, 7% and 27%, the last mostly in a few cases. Cross-sections typically moved under twofold, but at worst by over 10⁵ (in Ge). By the later, fuller set of those repeats, about one in nine distances between the minima, and one in seven Huang–Rhys factors, moved by 10% or more. Searching 26 crossings in all coordinates changed their barriers by about 20% of their mean, and lowered 5 by over 0.1 eV. In a small cell, VASP's HSE06 repeated 172 sums of the two relaxation energies to 0.3% of their mean in the wider gaps, and to 0.5% in the narrower. In one more it ended in another electronic state, and was 55% higher. A barrier that rests on an extended curve is rough. Searching 47 defects again, with three times the random moves, found a state that was over 0.1 eV lower at 5 of their 154 stable charges (3%), all in oxides.", "definitions": "Q is the mass-weighted distance along the straight line from the higher charge's minimum (x = 0) to the lower's (x = 1). A charge's relaxation energy is its energy at the other's structure above its own minimum. Its phonon energy is from the cell's curvature along Q about that minimum, and its Huang–Rhys factor counts the phonons in its relaxation. A barrier on the curves is the least classical energy at which the two states meet, with the carrier at its band's edge. Tunnelling or a crossing off the line can make a real activation energy far lower, and a repulsive centre's field adds to it. Marcus's is (released − λ)²/4λ, for the mean relaxation energy λ, where the two are within twofold. A capture is inverted if it releases more than the final charge's relaxation energy. Light's energies are vertical ones, between the level and that band's edge. They're given where they lie in the gap and both charges keep the carrier on the defect, and don't show that it glows. A width is at half height, for a Gaussian. It takes one vibration along the line for all those in the cell, and so is narrower than they would give wherever soft and stiff ones both take part. A cross-section is for direct capture by many phonons alone, into one final structure, and is the coefficient over √(3kT/m), with the density-of-states mass. It leaves out capture through excited or hydrogen-like states, other vibrations, Auger capture and light, so a real one can be far larger. The carrier is taken to be in its band, though many oxides trap holes by themselves. A host's atom between the sites, with an empty site beside it, has sometimes just swung aside by about 1 Å, with its bonds whole. A small v is a vacancy.", "notes_with_values_in_HSE06_unless_they_name_another_method": ["Some of these results are doubtful; see the notes after them."], "band_gap_eV": {"HSE06": 1.09, "DD-r²SCAN": 1.1, "HISS": 1.35, "r²SCAN": 0.77}, "level_above_valence_band_eV": {"HSE06": 0.04, "DD-r²SCAN": 0.06, "HISS": 0.22, "r²SCAN": -0.09}, "distance_between_the_minima_u½Å": {"HSE06": 0.83, "DD-r²SCAN": 0.8, "HISS": 0.84, "r²SCAN": 0.76}, "longest_move_of_an_atom_Å": {"HSE06": 0.04, "DD-r²SCAN": 0.03, "HISS": 0.04, "r²SCAN": 0.03}, "states": [{"charge": 1, "net_spin_μB": 2, "structure_in_HSE06": "One Re lies on a 4-fold site of Si, with 4 Ge at 2.46 Å.", "relaxation_energy_eV": {"HSE06": 0.05, "DD-r²SCAN": 0.05, "HISS": 0.06, "r²SCAN": 0.04}, "phonon_energy_meV": {"HSE06": 25, "DD-r²SCAN": 25, "HISS": 26, "r²SCAN": 24}, "Huang_Rhys_factor": {"HSE06": 2.1, "DD-r²SCAN": 1.9, "HISS": 2.2, "r²SCAN": 1.7}}, {"charge": 0, "net_spin_μB": 1, "structure_in_HSE06": "One Re lies on a 4-fold site of Si, with 4 Ge at 2.43 Å.", "relaxation_energy_eV": {"HSE06": 0.05, "DD-r²SCAN": 0.05, "HISS": 0.06, "r²SCAN": 0.04}, "phonon_energy_meV": {"HSE06": 26, "DD-r²SCAN": 26, "HISS": 27, "r²SCAN": 25}, "Huang_Rhys_factor": {"HSE06": 2.1, "DD-r²SCAN": 2.0, "HISS": 2.3, "r²SCAN": 1.7}}], "electron_capture": {"reaction": "Re_Si(+1) + e⁻ → Re_Si(0)", "centre": "attractive", "energy_released_eV": {"HSE06": 1.06, "DD-r²SCAN": 1.04, "HISS": 1.13, "r²SCAN": 0.87}, "barrier_rests_on_an_extended_curve_in": "HSE06, DD-r²SCAN, HISS and r²SCAN", "barrier_on_the_curves_eV": {"HSE06": "over 2.5", "DD-r²SCAN": "over 2.5", "HISS": "over 2.5", "r²SCAN": "over 2.5"}, "Marcus's_barrier_eV": {"HSE06": "over 2.5", "DD-r²SCAN": "over 2.5", "HISS": "over 2.5", "r²SCAN": "over 2.5"}, "emitted_light_eV": {"HSE06": 1.0, "DD-r²SCAN": 0.99, "HISS": 1.07}, "its_width_at_0_K_eV": {"HSE06": 0.09, "DD-r²SCAN": 0.09, "HISS": 0.1}, "absorbed_light_that_frees_the_carrier_eV": {"DD-r²SCAN": 1.08, "HISS": 1.19}, "doubts_on_the_cross_section": "In HSE06 the capture releases over three times its relaxation energy, where one vibration gives far too little, and other routes usually take over. An attractive centre often captures much faster through its hydrogen-like states.", "direct_multiphonon_cross_section_at_300_K_cm²": {"HSE06": "under 1e-24", "DD-r²SCAN": "under 1e-24", "HISS": "under 1e-24", "r²SCAN": "under 1e-24"}, "in_HSE06": {"coupling_eV_per_u½Å": 0.0047, "coupling_taken_at": "Re_Si(0)", "Sommerfeld_factor_at_300_K": 6.7}}, "hole_capture": {"reaction": "Re_Si(0) + h⁺ → Re_Si(+1)", "centre": "neutral", "energy_released_eV": {"HSE06": 0.04, "DD-r²SCAN": 0.06, "HISS": 0.22, "r²SCAN": -0.09}, "barrier_on_the_curves_eV": {"HSE06": 0.0, "DD-r²SCAN": 0.0, "HISS": 0.13, "r²SCAN": 0.11}, "Marcus's_barrier_eV": {"HSE06": 0.0, "DD-r²SCAN": 0.0, "HISS": 0.1, "r²SCAN": 0.11}, "emitted_light_eV": {"HISS": 0.16}, "its_width_at_0_K_eV": {"HISS": 0.09}, "absorbed_light_that_frees_the_carrier_eV": {"HSE06": 0.09, "DD-r²SCAN": 0.11, "HISS": 0.28}, "doubts_on_the_cross_section": "The coupling along the line is very weak, as it is where symmetry forbids it, so other vibrations, or a band just past the edge, may carry the capture. The coupling is that of one of several orbitals of nearly the same energy, so the carrier's own may differ. With the coupling at Re_Si(0) instead, HSE06 gives 1.9e-21 cm².", "direct_multiphonon_cross_section_at_300_K_cm²": {"HSE06": 3.3e-20, "DD-r²SCAN": 5.3e-20, "HISS": 6.3e-21, "r²SCAN": 1.9e-22}, "its_range_among_the_hybrids_in_decades": 0.9, "in_HSE06": {"coupling_eV_per_u½Å": 0.0001, "coupling_taken_at": "Re_Si(+1)", "Sommerfeld_factor_at_300_K": 1.0, "coefficient_at_300_K_cm³_per_s": 5.6e-13, "cross_section_cm²": {"150 K": 5.8e-20, "450 K": 2.2e-20}, "its_activation_energy_near_300_K_eV": -0.02}}, "agreement_between_methods": {"the_level_lies": {"in the gap's lower half": "HSE06, DD-r²SCAN and HISS", "outside the gap": "r²SCAN"}, "the_lower_barrier_on_the_curves_is": {"the hole's": "HSE06, DD-r²SCAN, HISS and r²SCAN"}, "the_electron's_capture_is": {"inverted": "HSE06, DD-r²SCAN, HISS and r²SCAN"}, "the_hole's_capture_is": {"not inverted": "HSE06 and r²SCAN", "inverted": "DD-r²SCAN and HISS"}, "range_of_λ_among_the_hybrids_as_percent_of_its_mean": 20}, "atoms_in_HSE06": {"orbital_that_takes_the_carrier": "By Löwdin's projections at x = 0.5 and one k-point, which can make like atoms differ, it has 74% on Re1 (mostly d), and 2% on the half of the atoms that is furthest from the defect.", "bonds_and_near_distances_that_change_most_Å_from_+1_to_0": ["Ge2–Re1 2.461 → 2.427", "Ge4–Re1 2.461 → 2.427", "Ge3–Re1 2.461 → 2.427", "Ge1–Re1 2.461 → 2.427", "Ge1–Si2 2.413 → 2.406", "Ge3–Si1 2.413 → 2.406"], "columns": "atom | place at x = 0, in Å from the defect's middle | move to x = 1, in Å | moments at x = 0 and 1, in μB", "nearest_atoms": ["Re1 | 0.00 0.00 0.00 | 0.00 0.00 0.00 | 1.79 0.89", "Ge1 | 1.42 -1.42 1.42 | -0.02 0.01 -0.03 | 0.01 0.01", "Ge2 | 1.42 1.42 -1.42 | -0.02 -0.02 0.03 | 0.01 0.01", "Ge3 | -1.42 1.42 1.42 | 0.02 -0.02 -0.03 | 0.01 0.01", "Ge4 | -1.42 -1.42 -1.42 | 0.02 0.02 0.03 | 0.01 0.01", "Si1 | -2.79 2.79 -0.02 | 0.01 -0.01 0.00 | 0.01 0.02", "Si2 | 2.79 -2.79 -0.02 | -0.01 0.01 0.00 | 0.01 0.02"]}, "curves_in_HSE06": {"columns": "x | Q in u½Å | the cell's energy in eV above its own minimum, of Re_Si(+1) | of Re_Si(0). Brackets mark a point that the curve leaves out, as one charge's electrons are changing their state there or before it, and a dash one that wasn't obtained.", "points": ["-7.63 | -6.35 | 2.584 | (3.469)", "-5.49 | -4.58 | 1.387 | 2.075", "-3.52 | -2.93 | 0.588 | 1.042", "-1.66 | -1.39 | 0.135 | 0.374", "0.00 | 0.00 | 0.000 | 0.054", "0.25 | 0.21 | 0.003 | 0.031", "0.50 | 0.42 | 0.013 | 0.014", "0.75 | 0.62 | 0.029 | 0.003", "1.00 | 0.83 | 0.051 | 0.000", "2.59 | 2.16 | 0.353 | 0.146", "4.22 | 3.51 | 0.960 | 0.613", "5.80 | 4.83 | (1.707) | 1.415", "7.41 | 6.17 | – | 2.617"]}, "repeats": {"HSE06_in_64_sites_at_one_k_point": {"level_above_valence_band_eV": 0.04, "distance_u½Å": 1.16, "relaxation_energies_eV": [0.06, 0.07], "barriers_eV": {"electron": "over 2.5", "hole": 0.0}, "sum_of_that_cell's_own_two_relaxation_energies_at_those_structures_eV": {"HSE06 in our DFT code": 0.125, "HSE06 in VASP 6.6.1, at 600 eV": 0.124, "the RPA on HSE06's orbitals, in our DFT code, for which one k-point is rough, above all in a narrow gap": "no result"}}, "HSE06_in_512_sites_at_one_k_point": {"level_above_valence_band_eV": 0.04, "distance_u½Å": 0.88, "relaxation_energies_eV": [0.05, 0.06], "barriers_eV": {"electron": "over 2.5", "hole": 0.0}, "cross_sections_at_300_K_cm²": {"electron": "under 1e-24", "hole": 2.2e-19}}}, "host_crystal": {"primitive_cell_Å": ["2.7734 -2.7734 0.0000", "-2.7734 0.0000 -2.7734", "2.7734 2.7734 0.0000"], "supercell_matrix": [[3, 6, 3], [3, 0, 3], [3, 0, -3]], "nearest_image_Å": 16.6, "means_over_directions_in_HSE06": {"optical_permittivity": 12.37, "static_permittivity": 12.4}, "masses_of_one_band_and_valley_in_HSE06": {"electron": {"density_of_states": 0.33, "harmonic_mean": 0.26}, "hole": {"density_of_states": 0.46, "harmonic_mean": 0.16}}}, "notes_on_the_results": {"notes_with_values_in_HSE06_unless_they_name_another_method": ["In r²SCAN the level lies outside the gap, so one of the two charges would give up its carrier to a band."]}, "run_times": ["HSE06 relaxation and search for lower electronic states in our DFT code, 3 runs (216 atoms): 52 to 70 s each on one H100.", "HSE06 in our DFT code: both charges' relaxations, the points of both curves, and the searches for lower electronic states, 3 runs (64 to 512 atoms): 89 to 1,683 s each on one H100.", "HSE06 relaxation of the perfect supercell, and band edges in the primitive cell, in our DFT code, 2 runs (64 to 216 atoms): 15 to 20 s each on one H200.", "HSE06 electron–phonon couplings with the band edges in our DFT code, 2 runs (216 to 512 atoms): 516 to 816 s each on one H100.", "DD-r²SCAN in our DFT code: both charges' relaxations, the points of both curves, and the searches for lower electronic states (216 atoms): 975 s on one H100.", "DD-r²SCAN relaxation of the perfect supercell, and band edges in the primitive cell, in our DFT code (216 atoms): 20 s on one H100.", "HISS in our DFT code: both charges' relaxations, the points of both curves, and the searches for lower electronic states (216 atoms): 839 s on one H100.", "HISS relaxation of the perfect supercell, and band edges in the primitive cell, in our DFT code (216 atoms): 24 s on one H200.", "r²SCAN in our DFT code: both charges' relaxations, the points of both curves, and the searches for lower electronic states (216 atoms): 6,195 s on 32 vCPUs (Intel Xeon).", "r²SCAN relaxation of the perfect supercell, and band edges in the primitive cell, in our DFT code (216 atoms): 84 s on 32 vCPUs (Intel Xeon).", "HSE06 relaxation of the perfect supercell, and band edges in the primitive cell, in our DFT code (512 atoms): 25 s on one H100."]}